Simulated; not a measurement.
{"formula": "Na6ZnS4", "space_group": "P6_3mc", "property": "piezoelectric response", "method": {"name": "r²SCAN, from the Berry phases and stresses of strained cells, the Born charges and the vibrations at Γ, at 0 K", "program": "dft", "known_error": "In our tests of r²SCAN on three crystals like wurtzite, d₃₃ was 2 to 20% from the measured one, and a soft crystal's coefficients, or those whose electrons' and atoms' parts largely cancel, can be much further off."}, "notes": ["The coefficients are the independent ones of one domain, in Voigt's notation, with x along a and y in the plane of a and b. e is for a held strain, and d for a free crystal. Both change sign in the inverted crystal.", "The remaining notes are on the crystal's structure and ground state.", "The gap in r²SCAN is typically 20 to 30% too narrow, by our tests."], "values": {"largest_longitudinal_e_C_per_m2": 0.44, "largest_longitudinal_d_pC_per_N": 11.7, "largest_shear_d_pC_per_N": 13.8, "size_of_hydrostatic_d_pC_per_N": 2.6, "largest_longitudinal_g_mV_m_per_N": 148, "largest_thickness_coupling_k2_percent": 4.7, "largest_shear_thickness_coupling_k2_percent": 4.9, "largest_clamped_film_e31f_C_per_m2": 0.33, "largest_harvesting_figure_GPa": 1.4, "e_C_per_m2": {"e15": 0.11, "e31": 0.17, "e33": -0.44}, "d_pC_per_N": {"d15": 6.6, "d31": 4.5, "d33": -11.7}, "elastic_constants_GPa": {"C11": 59.4, "C12": 29.6, "C13": 20.3, "C33": 53.0, "C44": 16.2}}, "structure": {"cell": {"a": 8.889, "c": 6.867}, "sites": [["Na", "6c", 0.1475, 0.8525, 0], ["Na", "6c", 0.4699, 0.5301, 0.327], ["Zn", "2b", "1/3", "2/3", 0.7101], ["S", "2b", "1/3", "2/3", 0.0549], ["S", "6c", 0.188, 0.812, 0.6033]], "relaxed_in": "r²SCAN", "starting_structure": "a calculated one from the Materials Project"}, "ground_state": {"method": "r²SCAN", "program": "dft", "energy_above_hull_meV_per_atom": 0, "magnetic_order": "none"}, "notes_on_the_results": {"notes": ["The longitudinal e is largest in size along c, at −0.44 C/m². Of that, −0.12 comes from the electrons with the atoms held, and −0.32 from the atoms' shifts, to which the vibration at 197 cm⁻¹ (59% Na and 40% S, by kinetic energy) gives −0.34.", "A plate's most nearly longitudinal thickness vibration has a coupling k² of up to 4.7%, with the plate's normal along c. Along it, the static permittivity with the cell held is 8.2, and the stiffness against stretching is 53 GPa. A shear thickness vibration's k² is up to 4.9%, with the normal along any direction 33° from c. Its motion is along (x, y, z) = (0.84, 0.00, −0.55) if the normal lies between x and z, with an e of 0.25 C/m² in size and a stiffness at zero field of 17.7 GPa. The static permittivity along that normal is 8.1.", "In a film that its substrate holds in the plane, the transverse coefficient e₃₁,f, which is the charge on its faces for a stretch in the plane, is up to 0.33 C/m² in size, with the film's normal along c. With that normal, e₃₁,f is +0.33 C/m² for any stretch in the plane. Of the +0.33, +0.09 comes from the electrons with the atoms held, and +0.24 from the atoms' shifts, which follow the vibration at 197 cm⁻¹ (59% Na and 40% S, by kinetic energy). The harvesting figure e₃₁,f²/ε is up to 1.4 GPa, with the normal along c, where the film's relative permittivity is 8.6.", "In size, the largest longitudinal d is 11.7 pC/N, along c. The largest voltage coefficient g of a plate with electrodes on its faces, which is d over the free crystal's permittivity, both along its normal, is 148 mV m/N, along c. The largest shear coefficient of any cut is 13.8 pC/N in size, with the field along any direction 32° from c, and the shear in a plane that contains the field. The hydrostatic coefficient, which is the polarisation that an equal pressure on all sides gives, is 2.6 pC/N in size. For a field along the polar axis, in whichever sense gives the larger result, the least of the three principal strain coefficients is −4.5 pC/N."]}, "run_times": {"this_property": ["r²SCAN DFPT Γ-point phonons, permittivity and Born charges with their ground state (22 atoms, 36 k-points, further k-points of its own for the field's response): 72 s on 16 vCPUs (AMD EPYC).", "r²SCAN single point with Berry-phase polarisation, 5 runs (22 atoms, 36 k-points): 20 to 27 s each on 4 vCPUs (AMD EPYC), summing to 2.0 min.", "Together these used 27 vCPU-minutes."]}}